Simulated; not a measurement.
{"formula": "Gd4BC2Br3", "space_group": "P2_1/m", "property": "Mössbauer parameters", "of": {"nucleus": "155Gd"}, "method": {"name": "r²SCAN", "program": "dft", "known_error": "In our tests its isomer shifts missed 17 measured ones by 0.02 mm/s on average, of a range of 0.7."}, "notes": ["The parameters are for atoms at rest. Velocities are for the γ ray of 86.5 keV. The coupling is eQVzz, for the ground level's tabulated quadrupole moment Q of +1270 mb (Stone, IAEA, INDC(NDS)-0833, 2021). A site's number counts its element's sites in the structure's order.", "The isomer shift is against a source in SmPd₃, from the density at the nucleus by a straight line that is fitted to the measured shifts of 17 sites. Thirteen of those sites are in closely related silicides, and none is in an oxide. In our tests on three metals, Vzz was 0.4 to 1.6 times the measured one.", "Spin–orbit coupling is left out, which can move the gradients at and beside Gd. In our tests it moved some heavy elements' by next to nothing, and Bi's in Bi₂Se₃ by over half.", "The gradients are those of the magnetic state, whose order, uneven filling of the orbitals or slight distortion can give a site a gradient or an asymmetry that the structure's symmetry forbids.", "Where the asymmetry is near 1, the signs and Vzz's axis say little.", "The remaining notes are on the crystal's structure and ground state.", "r²SCAN can choose the wrong magnetic order in a metal."], "caution": "The crystal's structure or ground state is in some doubt; see the notes after the results.", "structure": {"cell": {"a": 9.671, "b": 3.69, "c": 12.524, "beta": 106.62}, "sites": [["Gd", "2e", 0.0424, 0.25, 0.1937], ["Gd", "2e", 0.2156, 0.25, 0.733], ["Gd", "2e", 0.7438, 0.25, 0.9802], ["Gd", "2e", 0.8751, 0.25, 0.5404], ["B", "2e", 0.036, 0.25, 0.9796], ["C", "2e", 0.128, 0.25, 0.8947], ["C", "2e", 0.9502, 0.25, 0.3653], ["Br", "2e", 0.3613, 0.25, 0.5561], ["Br", "2e", 0.5342, 0.25, 0.1324], ["Br", "2e", 0.7152, 0.25, 0.7285]], "relaxed_in": "r²SCAN", "starting_structure": "a measured one from the Crystallography Open Database"}, "values": {"sites": {"Gd1": {"isomer_shift_mm_per_s": 0.46, "quadrupole_coupling_mm_per_s": -6.06, "Vzz_1e21_V_per_m2": -13.8, "asymmetry": 0.45, "Vzz_axis": "towards a neighbouring C"}, "Gd2": {"isomer_shift_mm_per_s": 0.42, "quadrupole_coupling_mm_per_s": -5.63, "Vzz_1e21_V_per_m2": -12.8, "asymmetry": 0.27, "Vzz_axis": "towards a neighbouring C"}, "Gd3": {"isomer_shift_mm_per_s": 0.58, "quadrupole_coupling_mm_per_s": -2.38, "Vzz_1e21_V_per_m2": -5.42, "asymmetry": 0.92, "Vzz_axis": "along b"}, "Gd4": {"isomer_shift_mm_per_s": 0.41, "quadrupole_coupling_mm_per_s": 4.35, "Vzz_1e21_V_per_m2": 9.87, "asymmetry": 0.2, "Vzz_axis": "at 14° to its shortest bond (to C)"}}, "mean_isomer_shift_mm_per_s": 0.47}, "ground_state": {"method": "r²SCAN", "program": "dft", "energy_above_hull_meV_per_atom": 0, "magnetic_order": "ferromagnetic", "kind_of_order_is_decided_in_this_method": false}, "notes_on_the_results": {"notes": ["No hyperfine field is given, since in our tests at Eu and Gd its contact part was 3 to 8 times the whole measured field.", "The remaining notes are on the crystal's structure and ground state.", "The magnetic order is undecided, since the lowest states are too close to rank with confidence."]}, "run_times": {"this_property": ["r²SCAN single point with electric field gradients, 2 runs (20 atoms, spin-polarised): 2.8 min (200 k-points) and 6.1 min (432 k-points) on 16 vCPUs (AMD EPYC)."]}}